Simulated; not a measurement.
{"formula": "Ti3Pt4Si4", "space_group": "Immm", "property": "magnetic moments under pressure", "method": {"name": "r²SCAN, from cells of slightly less and more volume with the shape and atoms relaxed, at 0 K", "program": "our DFT code", "known_error": "In our tests of r²SCAN on three strongly magnetic metals, the net moment's fall with pressure was within 12% of the measured one in two of them, but three times too small in YFe₂, and in 29 crystals whose d ln m/d ln V was 1 or more, another meta-GGA found no magnetic order in half, and typically differed by a factor of two in the rest."}, "notes": ["The values leave out spin–orbit coupling.", "The remaining notes are on the crystal's structure and ground state.", "r²SCAN can give a metal moments that are too large, or that the real one lacks, and can choose the wrong order."], "structure": {"cell": {"a": 3.88, "b": 6.793, "c": 12.68}, "sites": [["Ti", "2a", 0, 0, 0], ["Ti", "4j", 0.5, 0, 0.3864], ["Pt", "8l", 0, 0.2942, 0.3291], ["Si", "4h", 0, 0.1779, 0.5], ["Si", "4i", 0, 0, 0.218]], "relaxed_in": "r²SCAN", "starting_structure": "a guess, made by putting other elements into a known structure and scaling its cell"}, "values": {"log_moment_slope_with_log_volume": 4.02, "hydrostatic_bulk_modulus_GPa": 193}, "ground_state": {"method": "r²SCAN", "program": "our DFT code", "energy_above_hull_meV_per_atom": 99, "magnetic_order": "antiferromagnetic"}, "repeats": [{"of": "a calculation under pressure", "report": ["This is VASP's calculation of the response to pressure, in r²SCAN, after the crystal was relaxed again.", "Under pressure: with 2% less and more volume (steps of 0.02 in ln V), and the shape and atoms relaxed, in the same magnetic order, the pressure changes by +4.04 and −3.68 GPa, which is a bulk modulus of 193 GPa.", "The integral of the spin density's size, which is 0.14 μB per atom, changes by −7.91% when squeezed and by +7.77% when stretched, so d ln m/d ln V is 3.92.", "To allow for noise, this repeat takes a kink 1.5 times as large as a first run would. It may leave a strained cell's shape less fully relaxed."], "run_times": {"this_calculation": ["The learned potential PET-OMat, finite-difference Hessian to precondition DFT's relaxation, 4 runs (22 atoms): 13 to 14 s each on 4 vCPUs (AMD EPYC), summing to 55 s."]}}], "notes_on_the_results": {"notes": ["With 2% less and more volume (steps of 0.02 in ln V), and the shape and atoms relaxed, in the same magnetic order, the pressure changes by +4.04 and −3.68 GPa, which is a bulk modulus of 193 GPa. Each 1% of volume changes a by 0.38%, b by 0.32% and c by 0.30%.", "The integral of the spin density's size, which is 0.14 μB per atom, changes by −8.15% when squeezed and by +7.92% when stretched, so d ln m/d ln V is 4.02."]}, "run_times": {"this_property": ["Our DFT code, r²SCAN relaxation in a fixed cell, 7 runs (22 atoms, 280 k-points, spin-polarised): from 46 s to 2.7 min (both of those: 4 steps) on 16 vCPUs, summing to 11 min."]}}